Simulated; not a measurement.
{"formula": "Cm2Zr2O7", "space_group": "Fd-3m", "property": "altermagnetism and spin splitting", "method": {"name": "r²SCAN", "program": "dft", "known_error": "Its classing of a given order agreed with a second analysis for all 137 antiferromagnets in our tests, and r²SCAN overstated the largest splitting by 40% in the one metal that we set against photoemission (Yang et al., arXiv:2405.12575)."}, "notes": ["These values belong to the calculated collinear order, which may well not be the real one, and another order would have others.", "The remaining notes are on the crystal's structure and ground state.", "Nearly all the compounds of Cm from which the hull is built are copies of like elements' compounds, so a missing competing phase is likelier than usual.", "The gap in r²SCAN is typically 20 to 30% too narrow, by our tests.", "With spin–orbit coupling a gap in r²SCAN is usually too narrow, so it needn't be nearer the real one than the gap without.", "r²SCAN can choose the wrong magnetic order, or give one to a crystal that really has none."], "structure": {"origin_choice": 2, "cell": {"a": 10.676}, "sites": [["Cm", "16c", 0, 0, 0], ["Zr", "16d", 0.5, 0.5, 0.5], ["O", "8a", 0.125, 0.125, 0.125], ["O", "48f", 0.415, 0.125, 0.125]], "relaxed_in": "r²SCAN", "starting_structure": "a guess, made by putting other elements into another crystal's structure, with its cell estimated from like compounds, by learned potentials and a fit to DFT's volumes"}, "values": {"is_altermagnet": true, "largest_spin_moment_within_a_sphere_μB": 6.37, "wave_type": "d", "mean_splitting_in_the_top_1_eV_of_filled_states_eV": 0.067, "mean_splitting_in_the_bottom_1_eV_of_empty_states_eV": 0.032, "largest_splitting_in_those_filled_states_eV": 0.306, "is_clearly_below_other_sorts_of_order": false, "best_other_order_less_best_altermagnet_meV_per_magnetic_atom": -0.2}, "ground_state": {"method": "r²SCAN", "program": "dft", "energy_above_hull_meV_per_atom": 0, "magnetic_order": "antiferromagnetic"}, "notes_on_the_results": {"notes": ["In the calculated order, spins are opposed in 2/3 of the Cm–Cm pairs at 3.77 Å. The real crystal's pattern can be another.", "It is an altermagnet, of d-wave type. No translation or inversion takes one spin's atoms to the other's, but a fourfold screw rotation does. So the two spins' bands are split, with a sign that changes across two surfaces through Γ. Of the orders that were searched, the best that isn't an altermagnet lies within 0.5 meV per Cm of it, which is too close to rank. That compares the best order of each sort on the structure and k-points of the search's rougher runs, and so leaves out what each gains by relaxing. The two oppose about the same shares of the near pairs of spins, so a list of orders by those shares may show them as one. An order that alternates from cell to cell is no altermagnet. For each of the 3 distinct ways to double the cell, the one that is most like this order was also run, with no atom moved from this order's own relaxed structure. The lowest of those, which alternates across the (100) planes, lies within 0.5 meV per Cm of it, which is too close to rank. The energy that is given for the best other order counts the lowest of the doubled cells too.", "The splittings leave out spin–orbit coupling, and are between each band and the same band of the other spin at its k-point. A mean splitting is over a mesh of 251 k-points that is skewed to keep off the planes where symmetry allows no splitting. The largest splitting found in the top 1 eV of the filled states is 0.31 eV, between −0.68 and −0.37 eV from the valence top, at a point near k = (0.5, 0.5, 0.17). Bands are paired in order of energy, which understates a splitting where they cross. Here k is in the reciprocal axes of the conventional cell."]}, "run_times": {"this_property": ["r²SCAN single point with band energies (22 atoms, 5×5×5 k-mesh, bands at 125 k-points, spin-polarised): 85 s on 16 vCPUs (Intel Xeon).", "r²SCAN single point (22 atoms, 4×4×4 k-mesh, spin-polarised): 81 s on 4 vCPUs (Intel Xeon).", "r²SCAN single point, 3 runs (44 atoms, 32 k-points, spin-polarised): 25 to 96 s each on 16 vCPUs, summing to 2.6 min.", "Together these used 69 vCPU-minutes."]}}